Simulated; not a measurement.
{"formula": "FrPaAs2", "space_group": "R-3m", "property": "spin–orbit splittings at the band edges", "method": {"name": "r²SCAN with spin–orbit coupling", "program": "dft", "known_error": "In our tests on 11 semiconductors with no atom heavier than tellurium, r²SCAN's split-off energies were typically 5% under the measured ones (in Carrier and Wei, arXiv:cond-mat/0403409), while its gaps are usually too narrow, and its spin splittings have had only one test against measurement (Sakano et al., arXiv:1205.3005)."}, "notes": ["The bands, and so the gap, were made self-consistent with spin–orbit coupling, with no atom moved.", "The crystal has an inversion, which with time reversal keeps every level twofold, so no band's spins are split.", "Coordinates of k are in the reciprocal axes of the conventional cell.", "The remaining notes are on the crystal's structure and ground state.", "Nearly all the compounds of Fr from which the hull is built are copies of like elements' compounds, so a missing competing phase is likelier than usual.", "Few compounds of Pa have been made, so a missing competing phase is likelier than usual.", "The gap in r²SCAN+rVV10 is typically 20 to 30% too narrow, by our tests."], "structure": {"cell": {"a": 4.279, "c": 25.367}, "sites": [["Fr", "3a", 0, 0, 0], ["Pa", "3b", 0, 0, 0.5], ["As", "6c", 0, 0, 0.2228]], "relaxed_in": "r²SCAN+rVV10", "starting_structure": "a guess, made by putting other elements into another crystal's structure, with its cell estimated from like compounds, by learned potentials and a fit to DFT's volumes"}, "values": {"r²SCAN_gap_without_the_coupling_eV": 1.25, "r²SCAN_gap_with_the_coupling_eV": 1.17, "valence_top_at": "near k = (0.24, 0.09, 1.05)", "conduction_bottom_at": "zone-boundary point k = (0, 0, 1.5)", "valence_spin_splitting_meV": 0, "valence_spin_splitting_coefficient_α_eV_Å": 0, "conduction_spin_splitting_meV": 0, "conduction_spin_splitting_coefficient_α_eV_Å": 0}, "ground_state": {"method": "r²SCAN+rVV10", "program": "dft", "energy_above_hull_meV_per_atom": 0, "magnetic_order": "none"}, "notes_on_the_results": {"notes": ["Without the coupling, the conduction edge at the zone-boundary point k = (0, 0, 1.5) has three levels within 405 meV. With it, the second pair of levels there lies 525 meV higher than the first, and the third 665 meV higher. The closest fit to one threefold level has a split-off energy of 453 meV. That doesn't count as a value, since they may be unrelated f levels of Pa.", "Without the coupling, the valence edge isn't a threefold level that lies clear of the other bands, so it gets no split-off energy."]}, "run_times": {"this_property": ["r²SCAN single point, 2 runs (4 atoms): 12 s (81 k-points) and 12 s (338 k-points) on 4 vCPUs (Intel Xeon).", "r²SCAN single point with band energies, 4 runs (4 atoms, 81 k-points): from 14 s (bands at 51 k-points) to 18 s (bands at 15 k-points) on 4 vCPUs (Intel Xeon), summing to 62 s.", "r²SCAN+SOC single point with band energies (4 atoms, 81 k-points, with a search for the band edges over many further k-points): 84 s on 16 vCPUs (Intel Xeon).", "Together these used 28 vCPU-minutes."]}}